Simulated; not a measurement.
{"formula": "Tl2(IO3)3", "space_group": "P-1", "property": "point defect", "of": {"defect": "I vacancy", "site": ["I", "2i", 0.4463, 0.9645, 0.1926]}, "method": {"name": "r²SCAN supercell at one k-point, searched from several starting structures in PBEsol, corrected for its size, and set against HSE06's band edges", "program": "VASP 6.6.1, with our DFT code for the band edges and the permittivity, and pydefect 0.10.1 for the correction", "known_error": "Seven anion vacancies' levels were 0.6 eV from measured ones on average; formation energies were 0.5 eV off for Schottky and Frenkel pairs, nearly all in halides, and a like calculation of neutral oxygen vacancies was 0.8 eV off."}, "notes": ["Each charge's spin was chosen at a k-point that splits degenerate levels, and in PBEsol unless another came close there, so a higher one may be the true one. Only the nearest neighbours are listed, so longer bonds may be left out.", "The remaining notes are on the crystal's structure and ground state.", "The gap in r²SCAN is typically 20 to 30% too narrow, by our tests."], "caution": "Some of these results are doubtful; see the notes after them.", "structure": {"cell": {"a": 7.129, "b": 7.147, "c": 10.664, "alpha": 87.61, "beta": 72.51, "gamma": 72.22}, "sites": [["Tl", "1a", 0, 0, 0], ["Tl", "1e", 0.5, 0.5, 0], ["Tl", "2i", 0.1652, 0.0381, 0.5979], ["I", "2i", 0.034, 0.5246, 0.8108], ["I", "2i", 0.4129, 0.4474, 0.3686], ["I", "2i", 0.4463, 0.9645, 0.1926], ["O", "2i", 0.0426, 0.5487, 0.3213], ["O", "2i", 0.081, 0.2112, 0.1817], ["O", "2i", 0.1577, 0.5466, 0.0491], ["O", "2i", 0.2859, 0.1461, 0.8118], ["O", "2i", 0.3219, 0.8375, 0.326], ["O", "2i", 0.3384, 0.5608, 0.61], ["O", "2i", 0.4145, 0.1987, 0.4112], ["O", "2i", 0.4335, 0.827, 0.0536], ["O", "2i", 0.4665, 0.6195, 0.8097]], "relaxed_in": "r²SCAN", "starting_structure": "a calculated one from the Materials Project"}, "values": {"stable_charges": null, "transition_levels": null, "formation_energy_with_fermi_level_at_valence_band_top_eV": null, "formation_energy_with_fermi_level_in_mid_gap_eV": null}, "ground_state": {"method": "r²SCAN", "program": "our DFT code", "energy_above_hull_meV_per_atom": 0, "magnetic_order": "none"}, "notes_on_the_results": {"notes": ["Charges from +3 to −1 were calculated, in a supercell of 84 atoms whose images lie 11.5 Å apart. There, at one mean-value k-point, away from Γ, VASP relaxed 25 defect structures with PBEsol, and then, with r²SCAN, the best at each charge that the defect held. A relaxation stops, often at its first step in the second functional, once it is predicted to gain under 4 meV more in the first or 8 meV in the second, and that gain is counted. One that runs out of steps may have up to 50 meV left. The size correction (after Kumagai and Oba) uses a static permittivity of 11.2 to 18.8 by axis. Of two sites it is on the one that is lowest at a charge of +1, by 0.28 eV in PBEsol. Its other charges were started only there, and on another site its levels may differ.", "The band edges are HSE06's, by our DFT code, 3.0 eV apart. Aligned by the mean electrostatic potential, HSE06's valence-band top lies 0.41 eV below r²SCAN's, and its conduction-band bottom 0.30 eV above r²SCAN's, whose gap is 2.26 eV with the supercell's settings. These values leave out spin–orbit coupling, which hardly changes the ground state's gap. Unless it is said below, a deep level stays put while those edges move, so its depth changes by that edge's shift.", "The defect's levels aren't settled, since at a charge of −1 a run didn't finish or didn't settle, and at a charge of +3 the whole cell rearranged. Started from the same rearrangement, the perfect supercell gains nothing that matters in PBEsol, so the rearrangement is the defect's own, and reaches too far for this cell.", "The study goes on without counting those runs of the defect, so none of the numbers below is settled. That leaves no calculated state at a charge of +3, though one there may be stable. It may lie far lower, so any formation energy below may be far too high, and any charge beyond those that were calculated is a guess. As the Fermi level rises through the gap, the defect's charge goes from +2 to +1, then 0, then −1. (+2/+1) lies 0.45 eV above the valence-band top and 2.51 eV below the conduction-band bottom. (+1/0) lies 1.50 eV above the valence-band top and 1.46 eV below the conduction-band bottom. (0/−1) lies 1.97 eV above the valence-band top and 0.99 eV below the conduction-band bottom.", "At a charge of +1, with two unpaired electrons and 97% of the atoms' spin on two O, its 3 nearest O (at first 1.81 to 1.85 Å away) move by up to 0.5 Å outwards and 0.8 Å inwards, and two O have formed a bond of 1.23 Å. At a charge of 0, with one unpaired electron and 79% of the atoms' spin on two O, one O atom nearby moves 1.6 Å, and then has 2 O at 1.33 to 1.39 Å. At a charge of +2, with one unpaired electron and 90% of the atoms' spin on two O, one O atom nearby moves 1.8 Å, into the empty site, and then has 2 O at 1.29 to 1.47 Å. At a charge of −1, one O atom nearby moves 1.5 Å, and then has 2 O at 1.39 to 1.42 Å.", "Formation energy, not settled: 2.42 eV with the Fermi level in mid-gap (0.49 eV at the valence-band top and 1.46 eV at the conduction-band bottom), with a chemical potential, counted from the element at 0 K, of −0.71 eV for I, in equilibrium with solid Tl(IO₃)₃ from the Materials Project and solid Tl₆IO₁₂ from Alexandria. By these energies the crystal can't form from I₂ and O₂ at 1000 K and 1 bar (−1.06 eV for I and −1.10 eV for O), so the growth that needs the least of those gases is taken, whether or not it is the best.", "At a charge of 0 the defect can capture a hole from the valence-band top, which frees 1.50 eV. Its luminescence isn't settled, since with the atoms held the charge of +1 didn't stay on the defect, so these numbers are only for information. The atoms then move, by 15.2 amu^½ Å in mass-weighted distance, and give 1.44 eV to phonons, so the emission peaks at 0.06 eV. Of that relaxation, 0.18 eV is the correction for the cell's size, mostly for the ions' polarisation beyond it. The motion and its forces are only those within the cell. By the forces that set off that motion, the phonons' mean energy is 14 meV, and so the Huang–Rhys factor is 106. That makes the band 0.33 eV wide at half its height in the cold, and 0.65 eV at 300 K. The two states' parabolas cross 0.00 eV up, which is the classical barrier to capture without light. Any error in HSE06's gap passes into these energies.", "At a charge of +3, +2 and −1 at least one starting structure didn't settle, or rearranged the whole cell, and is left out. It didn't settle on every site, so a lower one may have been missed.", "These further numbers aren't settled. A state at a charge of +3 isn't counted, since the whole cell rearranged. If it is counted, then by r²SCAN's own states, at +3, +2, +1, 0 and −1, the uncounted state at a charge of +3 misses being stable by 0.07 eV."]}, "run_times": {"this_property": ["Our DFT code, r²SCAN single point, 2 runs (28 atoms): 10 s (24 k-points) and 15 s (90 k-points) on 16 vCPUs.", "Our DFT code, HSE06 single point with band energies (28 atoms, 24 k-points, bands at 5 k-points): 4.7 min on 32 vCPUs (Intel Xeon).", "Our DFT code, r²SCAN single point with band energies (28 atoms, 48 k-points, bands at 4 k-points): 11 s on 16 vCPUs (AMD EPYC).", "Our DFT code, r²SCAN DFPT Γ-point phonons, permittivity and Born charges with their ground state (28 atoms, 32 k-points, further k-points of its own for the field's response): 96 s on 16 vCPUs (AMD EPYC).", "pydefect, finite-size charge corrections, 28 runs: 2 to 3 s each on 4 vCPUs, summing to 63 s.", "Its runs, timed or not, include those on the perfect crystal, and any on an element, but not those behind its hull of competing phases."]}}